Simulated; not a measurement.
{"subject": "Si₃Ge with Bi on 3.12% of the Ge sites (3.8×10²⁰ cm⁻³)", "series": ["Dopants on 3.12% of the Ge sites of Si₃Ge (3.8×10²⁰ cm⁻³)", "Bi on Ge in Si₃Ge"], "host": {"name": "Si₃Ge", "space_group": "P-4m2", "conventional_vectors_ang": {"a": [0.0, -3.886, 0.0], "b": [3.886, 0.0, 0.0], "c": [0.0, 0.0, 5.493]}, "about": "Its lattice was relaxed beforehand in our DFT code, with r²SCAN. It's an ordered model of an alloy whose real crystals are usually disordered.", "conduction_edge_at": "M", "valence_edge_at": "Γ"}, "cell": {"about": "One neutral dopant in a periodic cell with the undoped lattice, so the dopants form an ordered array, all of them substitutional, with no pairs, clusters or compensating defects. It doesn't show whether so much can be dissolved, or how much of it would be active in a real sample. In particular, one neutral dopant can't form a negative DX centre by taking another's electron.", "formula": "Ge31Si96Bi", "nearest_dopants_apart_ang": 15.5, "vectors_ang": [[7.771, 7.771, 10.985], [7.771, -7.771, -10.985], [-7.771, 7.771, -10.985]]}, "structure": {"method": "r²SCAN in VASP 6.6.1 (our patched build), on a k-mesh of 3×3×3, through Γ, with our own optimiser. PBEsol first relaxed 6 starts with no symmetry in a cell of 64 atoms: the dopant on its site, with its neighbours moved out or in, with a bond broken in either of two ways, and shaken. r²SCAN then relaxed the lowest few there, each with the symmetry that it nearly had, and the best once more with no symmetry and a bond stretched. The lowest, and up to three others that might be lower at this concentration, were then relaxed in this cell. A form with less symmetry is taken only if it's lower by about 0.03 eV. In r²SCAN, a dopant whose valence differs from the replaced atom's began with a moment, and unless one is given lost it, or was lower without it. A hybrid's own relaxation, which wasn't run, might trap a carrier that this leaves free.", "site": "Ge site, beside 4 Si", "point_group": "-42m", "keeps_the_site's_symmetry": true, "dopant's_move_ang": 0.0, "bonds_ang": ["Si 2.626", "Si 2.626", "Si 2.626", "Si 2.626"], "the_replaced_atom's_bonds_ang": ["Si 2.396", "Si 2.396", "Si 2.396", "Si 2.396"], "atoms_near_the_dopant_ang": ["Bi 0.000 0.000 0.000", "Si 0.000 2.129 1.538", "Si 2.129 0.000 -1.538", "Si -2.129 0.000 -1.538", "Si 0.000 -2.129 1.538", "Si 1.975 1.957 2.782", "Si 1.957 1.975 -2.782", "Si -1.957 -1.975 -2.782", "Si -1.975 -1.957 2.782", "Si -1.957 1.975 -2.782", "Si 1.975 -1.957 2.782", "Si 1.957 -1.975 -2.782", "Si -1.975 1.957 2.782", "Ge 0.000 3.934 -0.015", "Ge 3.934 0.000 0.015", "Ge 0.000 -3.934 -0.015", "Ge -3.934 0.000 0.015"]}, "lattice_strain": {"method": "r²SCAN in VASP 6.6.1 (our patched build): the doped cell's stress, less the undoped cell's and corrected for the plane waves' cutoff and the forces left on its atoms, over the host's stiffness. This is the strain that would free the cell, to first order, averaged over the dopant's orientations. It includes the free carriers' own effect. The bands below are at the undoped lattice, and the gap's further change is the undoped host's under this strain, in r²SCAN.", "known_error": "Against measured lattices, for 17 dopants in Si, Ge, diamond, GaAs, GaSb and two oxides, the median error in the strain over the dopants' density was 0.25 Å³, or 9%, with every sign right, which passed our check. In those oxides, Nb's in SrTiO₃ was 1% too large, and Sn's in In₂O₃ 37% too small. It has no layered host. ", "mean_linear_strain_percent": 0.149, "by_axis_percent": {"across c": 0.103, "along c": 0.242}, "linear_strain_over_the_dopants'_density_ang3": 3.96, "gap's_further_change_eV": 0.001}, "bands": {"method": "Each method is a self-consistent run in VASP 6.6.1 (our patched build) on the structure above, with a Gaussian smearing of 0.08 eV and no spin–orbit coupling. Our own script unfolds its orbitals by projecting them on the host's Bloch states. A doped cell's band edge is where most of the weight of the host's edge state has gone, so the dopant's own states may lie in the gap beyond it. Where the dopant splits degenerate states, an edge or valley is the mean of those that fold onto one k-point of the cell. Changes are from the same cell with no dopant, and an edge's own shift is against the mean potential at the cores of the host's atoms beyond the dopant's neighbours. A share on an atom is that of the weight within all the atoms' spheres. Carriers count as free where over half of their orbital (or 35%, if that gives a whole number of them) lies on the host's few states nearest the edge, or nearly all on its nearest dozen, and the edge itself holds some. Two filled orbitals that share one such state evenly count as one. The plane waves reach 330 eV, with the PAW files Bi_d_GW, Ge_GW and Si_GW. The undoped host's Fermi surface for that many carriers comes from fine k-meshes of its primitive cell, in the same method, at 0 K, and gives the rigid bands' values. The unfolded band's shift and slope at 2 pairs of k-points then give the values with the dopant, and those with the same carriers in a uniform background in its place. Those points lie away from the array's Bragg planes, on HSE06's surface for the nearest of 0.5, 1, 2 or 3 carriers in the cell. An ordered array also slows an orbital just by mixing in the host's states that it folds nearby, as a random alloy wouldn't. So the slope is divided by that which the same mixture of up to 14 of the nearest would have in the rigid bands. The Fermi level and the edges keep the array's repulsion between those states, except among nearly level ones, whose mean is taken. The optical mass is ne²/ε₀ωp², with ωp unscreened, so a measured plasma edge lies lower by about √ε∞. It has no enhancement by phonons. None of these functionals has the carriers' dynamical screening, which narrows a real doped crystal's gap, and only the hybrid has part of their exchange. The array folds host states near the conduction edge onto each other, and the dopant's self-consistent potential mixes them. The scattering potential is the root-mean-square matrix element between those that first become nearly level, about 0.21 eV from the edge and 0.57 Å⁻¹ apart, times the cell's volume. Where a second band is nearly level at the same wavevector, the mean includes the element with it too, which may be zero by symmetry. In the Born approximation the rate of scattering between them goes as its square. It isn't a mobility, and says nothing of scattering between other states. It's left out where the dopant mixes them strongly with further levels.", "known_error": "The masses missed our check against measured plasma energies: for 10 pairs of host and dopant, HSE06's median error was 32%, and the meta-GGAs' 19 to 34%. In HSE06, Mo in In₂O₃ got no mass, and counts as a miss. P in Ge was within 1%, Sn in In₂O₃ about 10% too light, C in GaAs 45% too heavy, and Nb in SrTiO₃ 65% too light. Two labs' masses for Al in ZnO themselves differ by a factor of 1.8. The rise of the absorption edge, or of the Fermi level over the valence edge, missed our check: for 10 donors in oxides and GaN, HSE06's was always above the measured one, by a median of 0.24 eV, or 82%, and the meta-GGAs' by 0.23 to 0.29 eV. It had the right order in 39 of the 41 pairs of one lab's samples that differ by over 0.05 eV. The gap's narrowing by carriers missed our check: for Si in β-Ga₂O₃ and Zn in GaAs, HSE06 gave only about 12% of that inferred from measurements, and the meta-GGAs about 5%. In our tests on F in ZnO and Al in Si, a cutoff of 620 eV with finer grids moved the meta-GGAs' change of gap, Fermi level and mass by at most 1%. For Al in 54 atoms of Si, a finer k-mesh moved HSE06's by 3%, 1% and under 1%. The array's shape matters. For 147 dopants in two shapes of cell, scaled to one concentration, r²SCAN's change of gap differed by a median of 0.012 eV (28% of it), and for one in ten by over 0.04 eV, or more than its own size. Between two shapes of cell, for 120 donors and acceptors in r²SCAN, the dopant's effect on the Fermi level differed by a median of 0.006 eV (2% of its depth), and for one in ten by over 0.04 eV (9%). Its effect on the mass differed by under 4% of the mass for nine in ten. ", "HSE06, a screened hybrid": {"k_mesh": "2×2×2, shifted off Γ", "spin": "It was run without spin.", "outcome": "Each dopant gives 1 free electron to the host's conduction band, or 3.8×10²⁰ cm⁻³.", "undoped_gap_eV": 0.905, "gap_change_eV": -0.145, "conduction_edge": {"shift_eV": -0.157, "weight_kept_percent": 87, "on_the_dopant_percent": 8.2, "split_between": [{"shift_eV": -0.157, "weight_percent": 87}, {"shift_eV": 0.234, "weight_percent": 8}]}, "valence_edge": {"shift_eV": -0.012, "weight_kept_percent": 100, "on_the_dopant_percent": 1.4}, "next_valleys": [{"band": "conduction", "at": "0.33 of the way from Γ to Z", "from_the_edge_when_undoped_eV": 0.18, "change_eV": 0.099}], "free_electrons": {"with_the_dopant": {"fermi_level_above_the_conduction_edge_eV": 0.335, "fermi_level_above_the_valence_edge_eV": 1.096, "optical_mass_in_electron_masses": 0.399, "unscreened_plasma_energy_eV": 1.14}, "undoped_in_a_uniform_background": {"gap_change_eV": -0.017, "fermi_level_above_the_conduction_edge_eV": 0.301, "optical_mass_in_electron_masses": 0.417, "unscreened_plasma_energy_eV": 1.12}, "undoped_with_rigid_bands": {"fermi_level_above_the_conduction_edge_eV": 0.297, "optical_mass_in_electron_masses": 0.42, "optical_mass_by_axis": {"across c": 0.468, "along c": 0.349}, "unscreened_plasma_energy_eV": 1.11, "states_at_the_fermi_level_per_eV_cm3": 3e+21}}, "band_at_the_fermi_surface": {"slope_over_the_undoped_band's": 1.05, "at_each_pair_of_k_points": [1.07, 1.04], "with_only_the_seven_nearest_put_down_to_the_array": 1.05, "with_the_array's_own_slowing": 0.98, "weight_kept_percent": 88, "on_the_dopant_percent": 6.8, "mostly_in_its_shell": "s", "on_the_replaced_atom_when_undoped_percent": 1.3}, "scattering_potential_for_electrons_eV_ang3": 56.0, "notes": ["The dopant's effect on the Fermi level's depth is uncertain, as another method's note shows."]}, "r²SCAN, a meta-GGA": {"k_mesh": "4×4×4, shifted off Γ", "spin": "It was run without spin.", "outcome": "Each dopant gives 1 free electron to the host's conduction band, or 3.8×10²⁰ cm⁻³.", "undoped_gap_eV": 0.553, "gap_change_eV": -0.113, "conduction_edge": {"shift_eV": -0.127, "weight_kept_percent": 89, "on_the_dopant_percent": 7.3, "split_between": [{"shift_eV": -0.127, "weight_percent": 89}, {"shift_eV": 0.253, "weight_percent": 7}]}, "valence_edge": {"shift_eV": -0.014, "weight_kept_percent": 100, "on_the_dopant_percent": 1.3}, "next_valleys": [{"band": "conduction", "at": "0.33 of the way from Γ to Z", "from_the_edge_when_undoped_eV": 0.189, "change_eV": 0.084}], "free_electrons": {"with_the_dopant": {"fermi_level_above_the_conduction_edge_eV": 0.327, "fermi_level_above_the_valence_edge_eV": 0.768, "optical_mass_in_electron_masses": 0.415, "unscreened_plasma_energy_eV": 1.12}, "undoped_in_a_uniform_background": {"gap_change_eV": 0.0, "fermi_level_above_the_conduction_edge_eV": 0.298, "optical_mass_in_electron_masses": 0.431, "unscreened_plasma_energy_eV": 1.1}, "undoped_with_rigid_bands": {"fermi_level_above_the_conduction_edge_eV": 0.299, "optical_mass_in_electron_masses": 0.43, "optical_mass_by_axis": {"across c": 0.476, "along c": 0.361}, "unscreened_plasma_energy_eV": 1.1, "states_at_the_fermi_level_per_eV_cm3": 3.1e+21}, "rigid_bands'_change_with_spin_orbit_coupling": {"fermi_level's_depth_eV": -0.001, "optical_mass_percent": 0}}, "band_at_the_fermi_surface": {"slope_over_the_undoped_band's": 1.04, "at_each_pair_of_k_points": [1.05, 1.02], "with_only_the_seven_nearest_put_down_to_the_array": 1.04, "with_the_array's_own_slowing": 0.97, "weight_kept_percent": 89, "on_the_dopant_percent": 6.2, "mostly_in_its_shell": "s", "on_the_replaced_atom_when_undoped_percent": 1.3}, "scattering_potential_for_electrons_eV_ang3": 52.0, "notes": ["The dopant's effect on the Fermi level's depth is uncertain, as another method's note shows."]}, "TASK, a meta-GGA made for band gaps": {"k_mesh": "4×4×4, shifted off Γ", "spin": "It was run without spin.", "outcome": "Each dopant gives 1 free electron to the host's conduction band, or 3.8×10²⁰ cm⁻³.", "undoped_gap_eV": 0.757, "gap_change_eV": -0.15, "conduction_edge": {"shift_eV": -0.164, "weight_kept_percent": 88, "on_the_dopant_percent": 7.8, "split_between": [{"shift_eV": -0.164, "weight_percent": 88}, {"shift_eV": 0.307, "weight_percent": 8}]}, "valence_edge": {"shift_eV": -0.015, "weight_kept_percent": 100, "on_the_dopant_percent": 1.4}, "next_valleys": [{"band": "conduction", "at": "0.33 of the way from Γ to Z", "from_the_edge_when_undoped_eV": 0.254, "change_eV": 0.108}], "free_electrons": {"with_the_dopant": {"fermi_level_above_the_conduction_edge_eV": 0.378, "fermi_level_above_the_valence_edge_eV": 0.984, "optical_mass_in_electron_masses": 0.413, "unscreened_plasma_energy_eV": 1.12}, "undoped_in_a_uniform_background": {"gap_change_eV": -0.014, "fermi_level_above_the_conduction_edge_eV": 0.35, "optical_mass_in_electron_masses": 0.43, "unscreened_plasma_energy_eV": 1.1}, "undoped_with_rigid_bands": {"fermi_level_above_the_conduction_edge_eV": 0.347, "optical_mass_in_electron_masses": 0.431, "optical_mass_by_axis": {"across c": 0.493, "along c": 0.344}, "unscreened_plasma_energy_eV": 1.1, "states_at_the_fermi_level_per_eV_cm3": 2.8e+21}}, "band_at_the_fermi_surface": {"slope_over_the_undoped_band's": 1.04, "at_each_pair_of_k_points": [1.05, 1.04], "with_only_the_seven_nearest_put_down_to_the_array": 1.05, "with_the_array's_own_slowing": 0.96, "weight_kept_percent": 85, "on_the_dopant_percent": 7.3, "mostly_in_its_shell": "s", "on_the_replaced_atom_when_undoped_percent": 1.3}, "scattering_potential_for_electrons_eV_ang3": 83.0, "notes": ["The dopant's effect on the Fermi level's depth is uncertain, as another method's note shows."]}, "LAK, a meta-GGA made for gaps and bonding": {"k_mesh": "4×4×4, shifted off Γ", "spin": "It was run without spin.", "outcome": "Each dopant gives 1 free electron to the host's conduction band, or 3.8×10²⁰ cm⁻³.", "undoped_gap_eV": 0.928, "gap_change_eV": -0.137, "conduction_edge": {"shift_eV": -0.149, "weight_kept_percent": 84, "on_the_dopant_percent": 9.2, "split_between": [{"shift_eV": -0.149, "weight_percent": 84}, {"shift_eV": 0.233, "weight_percent": 11}]}, "valence_edge": {"shift_eV": -0.012, "weight_kept_percent": 100, "on_the_dopant_percent": 1.4}, "next_valleys": [{"band": "conduction", "at": "0.33 of the way from Γ to Z", "from_the_edge_when_undoped_eV": 0.156, "change_eV": 0.102}], "free_electrons": {"with_the_dopant": {"fermi_level_above_the_conduction_edge_eV": 0.299, "fermi_level_above_the_valence_edge_eV": 1.09, "optical_mass_in_electron_masses": 0.424, "unscreened_plasma_energy_eV": 1.11}, "undoped_in_a_uniform_background": {"gap_change_eV": 0.003, "fermi_level_above_the_conduction_edge_eV": 0.266, "optical_mass_in_electron_masses": 0.438, "unscreened_plasma_energy_eV": 1.09}, "undoped_with_rigid_bands": {"fermi_level_above_the_conduction_edge_eV": 0.268, "optical_mass_in_electron_masses": 0.438, "optical_mass_by_axis": {"across c": 0.484, "along c": 0.367}, "unscreened_plasma_energy_eV": 1.09, "states_at_the_fermi_level_per_eV_cm3": 3.2e+21}}, "band_at_the_fermi_surface": {"slope_over_the_undoped_band's": 1.03, "at_each_pair_of_k_points": [1.05, 1.02], "with_only_the_seven_nearest_put_down_to_the_array": 1.03, "with_the_array's_own_slowing": 0.94, "weight_kept_percent": 83, "on_the_dopant_percent": 8.1, "mostly_in_its_shell": "s", "on_the_replaced_atom_when_undoped_percent": 1.3}, "scattering_potential_for_electrons_eV_ang3": 65.0, "notes": ["The dopant's effect on the Fermi level's depth is uncertain. Against the uniform background it's +0.03 eV by the sampled k-points, but +0.06 eV by the two cells' own k-meshes, of a depth of 0.30 eV."]}, "agreement": "The methods agree on the number of free carriers. At the undoped lattice the gap narrows in HSE06, r²SCAN, TASK and LAK. Against the rigid bands', the optical mass changes by no more than 8% in HSE06, r²SCAN, TASK and LAK."}, "run_times": ["PBEsol relaxation of a doped cell in VASP, 6 runs (64 atoms): 158 to 469 s each on 8 vCPUs (AMD EPYC, Intel Xeon).", "r²SCAN relaxation of a doped cell in VASP (64 atoms): 776 s on 16 vCPUs (AMD EPYC).", "r²SCAN relaxation of a doped cell in VASP, 2 runs (64 to 128 atoms): 938 to 997 s each on 32 vCPUs (Intel Xeon).", "r²SCAN bands of the doped cell in VASP (128 atoms): 1,590 s on 32 vCPUs (AMD EPYC).", "r²SCAN stress of the doped cell in VASP (128 atoms): 2,760 s on 32 vCPUs (AMD EPYC).", "r²SCAN stress of the undoped cell in VASP (128 atoms): 2,917 s on 32 vCPUs (AMD EPYC).", "r²SCAN bands of the undoped cell in VASP (128 atoms): 1,447 s on 32 vCPUs (AMD EPYC).", "r²SCAN bands of the undoped cell with carriers in a uniform background in VASP (128 atoms): 1,881 s on 32 vCPUs (AMD EPYC).", "TASK bands of the doped cell in VASP (128 atoms): 1,648 s on 32 vCPUs (AMD EPYC).", "TASK bands of the undoped cell in VASP (128 atoms): 2,123 s on 32 vCPUs (AMD EPYC).", "TASK bands of the undoped cell with carriers in a uniform background in VASP (128 atoms): 1,611 s on 32 vCPUs (AMD EPYC).", "LAK bands of the doped cell in VASP (128 atoms): 1,452 s on 32 vCPUs (Intel Xeon).", "LAK bands of the undoped cell in VASP (128 atoms): 1,514 s on 32 vCPUs (AMD EPYC).", "LAK bands of the undoped cell with carriers in a uniform background in VASP (128 atoms): 1,284 s on 32 vCPUs (AMD EPYC).", "the doped cell's bands in VASP, with no result as it stopped with an error: 19,643 s on 32 vCPUs (AMD EPYC).", "HSE06 bands of the doped cell in VASP (128 atoms): 15,982 s on 32 vCPUs (AMD EPYC).", "HSE06 bands of the undoped cell in VASP (128 atoms): 10,335 s on 32 vCPUs (AMD EPYC).", "HSE06 bands of the undoped cell with carriers in a uniform background in VASP (128 atoms): 11,330 s on 32 vCPUs (AMD EPYC)."]}